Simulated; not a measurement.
{"formula": "NiS6Br2", "space_group": "P-1", "property": "refractive index and optical absorption", "method": {"name": "r²SCAN+rVV10 by independent particles, moved to HSE06's gap, without excitons, local fields, phonons or spin–orbit coupling", "program": "dft"}, "notes": ["The onsets share the error of HSE06's gap. In our tests on eight compounds of Cr, Fe, Co or Ni without moments, HSE06's gap was always wider than the measured one, by 0.5 to 2.3 eV, about as much as it lay above plain r²SCAN's.", "Coordinates of k are in the reciprocal axes of the conventional cell."], "caution": "Some of these results are doubtful; see the notes after them.", "structure": {"cell": {"a": 4.177, "b": 7.189, "c": 7.814, "alpha": 61.18, "beta": 87.12, "gamma": 81.68}, "sites": [["Ni", "1a", 0, 0, 0], ["S", "2i", 0.062, 0.2529, 0.2613], ["S", "2i", 0.1304, 0.0134, 0.7226], ["S", "2i", 0.1568, 0.7262, 0.5079], ["Br", "2i", 0.4025, 0.7073, 0.1285]], "relaxed_in": "r²SCAN+rVV10", "starting_structure": "a calculated one from the Open Quantum Materials Database"}, "values": {"refractive_index_at_long_wavelengths": 2.45, "electronic_permittivity": 6.02, "refractive_index_at_589_nm": 2.64, "refractive_index_at_589_nm_by_polarisation": {"at 9° from a": 2.27, "nearly perpendicular to the ac plane": 2.66, "along c": 2.96}, "birefringence_at_long_wavelengths": 0.573, "birefringence_at_589_nm": 0.692, "abbe_number": null, "onset_of_direct_absorption_at_1_per_μm_eV": 2.38, "onset_above_band_gap_eV": 0.16, "onset_of_direct_absorption_at_10_per_μm_eV": 3.23, "direct_absorption_at_589_nm_per_μm": 0, "efficiency_of_an_ideal_solar_cell_0.5_μm_thick_by_direct_absorption_percent": 13.4}, "ground_state": {"method": "r²SCAN+rVV10", "program": "dft", "energy_above_hull_meV_per_atom": 97, "magnetic_order": "none"}, "notes_on_the_results": {"notes": ["The shift to HSE06's gap, of 1.36 eV, is probably set by d or f levels. It would then be false for the other transitions, and this spectrum far from the real one.", "Every transition is moved up by 1.36 eV, which makes the least direct gap 2.22 eV, as in HSE06. That is also its band gap.", "The transition across r²SCAN+rVV10's least direct gap, at the zone-boundary point k = (0.5, 0.5, 0), is forbidden or nearly so: its Kane energy 2|p|²/m is under 0.01 eV. The first transition at that point whose mean Kane energy is 1 eV or more lies 2.79 eV higher.", "Some polarisation reaches 1 per μm at 2.32 eV, and at 2.46 eV all of them do, a spread of 0.14 eV. The first polarisation lies at 46° from a and the last at 46° from a, 89° apart.", "Up to 9 eV, the mean ε₂, smoothed by 0.1 eV, has peaks of 0.58 at 2.6 eV and 8.4 at 5.1 eV.", "The mean index rises by 0.1382 from 656 to 486 nm, for an Abbe number of 11.9, which doesn't count, since the crystal absorbs at or near those wavelengths.", "Sunlight (AM1.5G) offers 10.2 mA/cm² above the band gap of 2.22 eV, of which a film 500 nm thick on a mirror, with no reflection at its front, absorbs 7.6. With only the radiative loss of a perfect absorber with that gap, a film's efficiency would be 13.4%. That is as uncertain as the absorption near the edge.", "The shift exceeds the gap that it corrects, so the strength of the absorption near the edge is uncertain. Local fields would lower the index and the absorption most for light polarised perpendicular to its chains.", "The remaining notes are on the crystal's structure and ground state.", "At its size, the gap in r²SCAN+rVV10 is typically 20 to 40% too narrow, by our tests, and can be under half the real one."], "on_the_method": {"known_error": "In our test on pyrite, in which so large a shift was set by d levels, this method put the edge of absorption over 1 eV too high."}}, "run_times": {"this_property": ["HSE06 single point with band energies (9 atoms, 84 k-points, bands at 7 k-points): 18 s on 16 vCPUs (Intel Xeon).", "r²SCAN+rVV10 single point with independent-particle optics (9 atoms, 180 k-points, 78 bands, k·p interpolation between the k-points): 24 s on 16 vCPUs (Intel Xeon).", "r²SCAN+rVV10 single point with independent-particle optics (9 atoms, 180 k-points, 1 k-point for the optics, 19 empty bands): 26 s on 16 vCPUs (Intel Xeon).", "Together these used 18 vCPU-minutes."]}}